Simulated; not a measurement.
{"formula": "Zr5FeSb3", "space_group": "P6_3/mcm", "property": "surface energy and work function", "of": {"face": "(1 0 -1 1)", "terminations": ["Zr (out of ZrFe), with Sb at 0.62 Å, Zr at 0.79 Å, ZrSb at 1.17 Å, Zr at 1.54 Å, Sb at 1.72 Å, Zr at 2.22 Å, ZrFe at 2.36 Å, Sb at 2.96 Å, Zr at 3.07 Å, ZrSb at 3.46 Å, Zr at 3.85 Å, Sb at 3.96 Å, ZrFe at 4.57 Å, Zr at 4.70 Å, Sb at 5.20 Å, Zr at 5.38 Å, ZrSb at 5.75 Å, Zr at 6.13 Å, Sb at 6.30 Å, Zr at 6.80 Å, ZrFe at 6.94 Å and Sb at 7.54 Å beneath it as cut", "Zr, with Fe (out of ZrFe) at 0.16 Å and Sb at 0.74 Å beneath it as cut"]}, "method": {"name": "r²SCAN on a slab", "program": "dft", "known_error": "In our r²SCAN tests on four faces of Fe and Ni, work functions were 0.25 to 1.0 eV too low, and Fe's mean surface energy matched measurement; other magnets' are untested."}, "notes": ["The slab was started in the crystal's magnetic order, and no other was tried at the face.", "The surface stress is rough: in our test on one face of a metal, it went from 0.8 to 1.9 N/m with the mesh and the thickness.", "The moments are sizes, for each element's outermost atoms, however deep those lie. Each is within a sphere whose radius is about 0.4 of its atom's shortest bond, so a change in that bond at the face changes the value by that alone.", "The cut isn't flat, but goes round some atoms.", "The cut breaks 22.0 Zr–Sb (2.93 to 3.10 Å), 22.0 Zr–Zr (2.89 to 3.69 Å), 3.7 Zr–Fe (2.68 Å) and 1.2 Fe–Fe (3.06 Å) bonds per nm², for the two new faces together.", "The slab's two sides differ, so its energy and stress are their means, and any pair of numbers is in the order of the terminations.", "The slab is bare and stoichiometric. A learned potential (PET-OMat) chose its cut and starting positions, from which r²SCAN relaxed it, with its middle held. A reconstruction may have been missed, and no other thickness was tried.", "The values leave out spin–orbit coupling.", "The remaining notes are on the crystal's structure and ground state.", "r²SCAN puts the magnetic metals Cr, Fe and Co too low in energy beside many of their compounds, so one that has been made can seem unstable, most of all where that element is among its competing phases.", "A non-collinear magnetic order, of which none was calculated, may be lower.", "r²SCAN can give a metal moments that are too large, or that the real one lacks, and can choose the wrong order."], "caution": "The crystal's structure or ground state is in some doubt; see the notes after the results.", "values": {"mean_surface_energy_J_per_m2": 1.53, "work_function_eV": [3.6, 3.65], "mean_tensile_surface_stress_averaged_over_directions_N_per_m": 1.6, "outer_atoms_move_out_from_slab_middle_A": [{"Zr": -0.57}, {"Zr": -0.59}], "moment_within_spheres_of_topmost_atoms_μB": [{"Fe": 1.14}, {"Fe": 2.99}], "their_moment_within_spheres_in_the_crystal_μB": [{"Fe": 2.42}, {"Fe": 2.42}]}, "structure": {"cell": {"a": 8.648, "c": 5.8}, "sites": [["Zr", "4d", "1/3", "2/3", 0], ["Zr", "6g", 0.2626, 0, 0.25], ["Fe", "2b", 0, 0, 0], ["Sb", "6g", 0.615, 0, 0.25]], "relaxed_in": "r²SCAN", "starting_structure": "a calculated one from the Materials Project", "slab": {"atoms": 72, "thickness_A": 18.3, "surface_cell": {"a": 8.65, "b": 10.41, "gamma": 114.5}}}, "ground_state": {"method": "r²SCAN", "program": "dft", "energy_above_hull_meV_per_atom": 19, "magnetic_order": "antiferromagnetic"}, "notes_on_the_results": {"notes": ["Another cut of this face gives 1.51 J/m², as the mean of its two sides.", "The remaining notes are on the crystal's structure and ground state.", "In its magnetic order, a distortion shifts atoms by up to 0.08 Å, which is averaged out in the structure that is given."]}, "run_times": {"this_property": ["The learned potential PET-OMat, first guess at the structure, which DFT may not use (36 atoms): 8 s on 4 vCPUs (Intel Xeon).", "The learned potential PET-OMat, screening and relaxations of candidate slabs, 3 runs (at most 96 atoms): from 51 s (1 face) to 2.2 min (4 faces) on 16 vCPUs, summing to 4.3 min.", "r²SCAN relaxation in a fixed cell, 2 runs (72 atoms, spin-polarised, cell with vacuum): 8.7 min (16 k-points, 6 steps) and 9.8 min (15 k-points, 7 steps) on 16 vCPUs (AMD EPYC).", "r²SCAN relaxation in a fixed cell, 3 runs (72 atoms, spin-polarised, cell with vacuum): from 9.7 min (20 k-points, 7 steps) to 18 min (15 k-points, 8 steps) on 32 vCPUs, summing to 43 min.", "r²SCAN single point, 7 runs (spin-polarised): from 5.0 min (72 atoms, 28 k-points, cell with vacuum) to 22 min (72 atoms, 42 k-points, cell with vacuum) on 16 vCPUs (AMD EPYC), summing to 82 min.", "r²SCAN single point (72 atoms, 28 k-points, spin-polarised, cell with vacuum): 7.9 min on 32 vCPUs (AMD EPYC).", "Together these used 55 vCPU-hours.", "These runs were for 5 cuts of its faces together."]}}